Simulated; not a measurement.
{"formula": "Hf3MnIr2", "space_group": "Cmmm", "property": "optical response and colour of a metal", "method": {"name": "r²SCAN", "program": "dft", "known_error": "In our tests on 21 metals, its reflectance near 633 nm missed the measured one by 4 percentage points in the median, but by 19 to 28 in copper, TiN and AuAl₂, and in an earlier test by 38 in VN."}, "notes": ["The spectrum is that of independent particles, without local fields or spin–orbit coupling. The free electrons' damping isn't calculated, but taken as 0.1 eV. The transitions between bands are smeared by 0.1 eV, and their lifetimes, which would smooth peaks and dips, are left out.", "A reflectance is a flat surface's at normal incidence, and the colour is that of its mirror reflection in daylight. They and ε are means over polarisations. The film is free-standing and has that mean ε, and the sunlight is AM1.5G. The sphere is far smaller than the wavelength, and a value for a range is a mean over photon energy.", "The lowest plasmon is taken as the first energy at which ε₁ rises through zero with an ε₂ under 2, or under 5 if that zero is sharp. The strongest peak of energy loss can lie far higher. Over 8 eV ε₁ often grazes zero, so the plasmon can be many eV wide, and another zero could have counted. Its energy hasn't been tested against measurement."], "structure": {"cell": {"a": 4.486, "b": 13.406, "c": 3.346}, "sites": [["Hf", "2a", 0, 0, 0], ["Hf", "4i", 0, 0.3376, 0], ["Mn", "2c", 0.5, 0, 0.5], ["Ir", "4j", 0, 0.167, 0.5]], "relaxed_in": "r²SCAN", "starting_structure": "a calculated one, made by putting other elements into a structure from the Materials Project or the Crystallography Open Database and relaxing it with the learned potential PET-OMat"}, "values": {"unscreened_plasma_energy_of_free_electrons_eV": 4.69, "least_unscreened_plasma_energy_over_polarisations_eV": 3.32, "polarisation_of_plasmon_and_onset": "along c", "lowest_plasmon_eV": 16.33, "interband_onset_eV": null, "reflectance_percent": {"450 nm": 51, "550 nm": 52, "633 nm": 51, "650 nm": 51}, "permittivity_at_633_nm": {"ε1": 9.4, "ε2": 23}, "interband_ε2": {"0.5 eV": 25, "0.75 eV": 20, "1 eV": 18, "1.25 eV": 20, "1.5 eV": 19, "2 eV": 22, "3 eV": 18, "5 eV": 12}, "colour_CIELAB": {"L*": 77, "a*": 0, "b*": 0, "C*": 0}, "sunlight_absorbed_by_an_opaque_piece_percent": 46, "daylight_through_a_10_nm_film_percent": 19, "width_of_hyperbolic_range_eV": 0.0, "absorption_of_a_small_sphere_in_water_um2_per_um3": {"400 to 700 nm": 11, "700 to 1350 nm": 5.1}, "mean_interband_ε2_from_800_to_2500_nm": 20}, "ground_state": {"method": "r²SCAN", "program": "dft", "energy_above_hull_meV_per_atom": 51, "magnetic_order": "none"}, "notes_on_the_results": {"notes": ["The free electrons' plasma energy is 4.69 eV (3.8 along a, 3.3 along b and 6.4 along c). The plasmon is given for light polarised along c, where the crystal conducts best. That polarisation's ε₁ first rises through zero at 1.61 eV, but with an ε₂ of 15 that is too damped to count as a plasmon. The lowest zero that is sharp, or has little loss, is the plasmon at 16.33 eV.", "Up to 8 eV, the mean ε₂ of the transitions between bands has a local peak of 23 at 2.2 eV. For light polarised along c, the ε₂ of the transitions between bands is already over 1 at 0.3 eV, the lowest energy that is looked at, so no onset is given. A clear window, in which it stays under 1 just above the plasmon, is looked for only where the plasmon lies under 5 eV.", "At 633 nm, depending on the polarisation, it reflects 54% along a, 54% along b and 46% along c, a contrast of 8 points.", "The absorption of a small sphere of it in water has no strong, clear peak between 0.5 and 5 eV, but rises to 38 μm² per μm³ by 5 eV. The sphere's plasmon needs ε₁ near −3.5 and a small ε₂.", "From 0.72 eV to 1.61 eV, ε₁ is negative for one polarisation and positive for another, and that is the widest of several such stretches. But to count as hyperbolic it has to be larger in size than ε₂ in both, and no such range is 0.05 eV wide. Within that stretch it comes nearest at 1.06 eV, where ε is 11 + 20i along a, 12 + 22i along b and −11 + 19i along c."]}, "run_times": {"this_property": ["r²SCAN single point with independent-particle optics (6 atoms, 560 k-points, 140-point k-mesh for the optics, 127 bands, k·p interpolation between the k-points): 50 s on 4 vCPUs (AMD EPYC)."]}}